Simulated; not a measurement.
{"fragment": "Ti(N(CH3)2)Cl", "formula": "TiC2H6NCl", "face": "C49-TiSi₂(021)", "about": "Part of a network of reactions for the thermal atomic layer deposition of TiSi2 on itself. The slab was cut from the crystal at rev-vdW-DF2's lattice (a = 3.537, b = 13.585, c = 3.572 Å), and is 8.6 Å thick, with its lowest 56% of atoms held and Si outermost. In rev-vdW-DF2 it had the lowest surface energy, by only 0.1%, of 34 endings of 9 low-index faces that aren't polar, each in its smallest cell, at chemical potentials midway between those of the film's equilibria with its two neighbouring solids. In rev-vdW-DF2's tests of this slab with Cl, CO and an adatom, a finer k-mesh than the energies' moved an energy of adsorption by up to 0.010 eV (0.7%), a wider cell (where the site was the same) by 0.01 eV (0.8%), and more held layers by 0.04 eV (3.3%), where the percentages are of those energies' mean size. By rev-vdW-DF2's static energies this ending would take up more Si even at the film's Si-poor limit, so a lone fragment here binds to a face that would probably be partly covered. The solid TiSi2 of a cycle's reactions is the usual form, against which this one's static energy is -0.015 eV an atom in rev-vdW-DF2. The film is taken to be this form of the crystal, though it may grow in another, or be amorphous.", "method": "Plane-wave PAW DFT. rev-vdW-DF2 made the structures and vibrations, from starts that learned potentials proposed, and r²SCAN+rVV10, optB88-vdW and RPBE are single points on those structures. optB88-vdW is close kin to rev-vdW-DF2, so their agreement shows little, and RPBE has no dispersion, so it binds large fragments too weakly. A star marks what is adsorbed. Each fragment is alone in its cell on a clean face, where a film that grows is crowded and rough. Energies are electronic, with no zero-point energy unless they say so. The slab is Ti30Si60, with its lowest 50 atoms held, in a cell of 1.36 nm² by 25 Å, with a dipole correction. Its k-mesh is 2×2 shifted for structures and 3×3 for energies, which are extrapolated from a Gaussian smearing of 0.2 eV. Each energy had a search for lower electronic states. rev-vdW-DF2's also tested for a magnet, and the other methods have spin only where it found one. Free molecules and solids were relaxed in rev-vdW-DF2 too, in cells and meshes of their own, and each method has one cutoff for them and the slab. Atoms count as bonded within 1.22 times the sum of their covalent radii plus 0.1 Å, and hollows of different stacking aren't told apart. Wavenumbers are with the slab held still, so by the reduced mass the stretch of a bond to one of its atoms is too low, by up to about half where that atom is much the lighter.", "search": "The learned potential PET-MAD relaxed 112 starts, which were made by docking it at random sites. It then tried 96 changes to the lowest. Another learned potential relaxed 144 more starts. DFT relaxed 3 of the proposed structures.", "known_errors": ["Against 9 binding energies of H, O and small molecules on Ru, Rh and Ir, derived from measurements, the mean absolute error was 0.33 eV (29% of the mean size) in rev-vdW-DF2, 0.49 (43%) in r²SCAN+rVV10, 0.33 (29%) in optB88-vdW and 0.29 (25%) in RPBE. In rev-vdW-DF2, all of them were too strong. RPBE's error is mostly that of NH₃ and two alkanes, which it binds too weakly or not at all. In rev-vdW-DF2, 7 differences between them of over 0.2 eV (0.61 on average) were 25% off, and 100% had the right sign. So rev-vdW-DF2 missed our pass mark (0.2 eV and 25%, with differences under 50% off and 85% right in sign). Trends between faces are barely tested. No measured case had a halogen, a precursor or a large ligand, or was on Mo or a compound.", "In all 26 whole reactions that were checked against tabulated enthalpies (of metal halides, carbonyls and RuO₄), all four methods put the way from the gaseous precursor to the film too far uphill, by a mean 1.6 to 1.9 eV a molecule (47% to 57% of the mean size). Their spread doesn't show this error, and how it's shared among the steps is unknown.", "A random 75 early fragments were searched again, about three times as hard and from another seed. In rev-vdW-DF2 that found a state over 0.1 eV lower (3% of a mean formation energy) in 6 of them, by at most 0.8 eV. The larger ones among them had had about 50 to 65 starts on PET-MAD, where later ones have 112."], "first_starts_that_became_something_else_on_PET-MAD": {"TiCl* + N(CH3)2*": 1}, "formation_energy_eV": {"reaction": "Ti(solid) + 2 CH4(g) + NH3(g) + HCl(g) → Ti(N(CH3)2)Cl* + 3 H2(g)", "rev-vdW-DF2": -1.76, "r²SCAN+rVV10": -1.82, "optB88-vdW": -1.87, "RPBE": -0.27, "range": "1.60 eV, 112% of their mean size (0.11 eV without RPBE)", "signs": "agree"}, "in_rev-vdW-DF2": {"bonded": "Ti to 4 Si and 2 Ti; N to 1 Si", "bonds_to_the_slab_Å": {"Ti1–Si(s)": [2.55, 2.67, 2.74, 2.86], "Ti1–Ti(s)": [2.87, 2.93], "N6–Si(s)": [1.85]}, "own_bonds_Å": {"Ti1–N6": 2.16, "C2–N6": 1.48, "N6–C7": 1.48, "Ti1–Cl11": 2.25}, "bader_charge_e": 0.03, "bader_charges_e": {"Ti1": 1.33, "C2": 0.28, "N6": -1.41, "C7": 0.28, "Cl11": -0.6}, "work_function_eV": {"clean": 4.95, "with_it": 4.65}, "d_band_centre_of_the_bonded_atoms_when_clean_eV": 1.01, "largest_move_of_a_slab_atom_Å": 0.17, "poses_and_their_eV_above_it_on_the_structures_mesh": [["Ti to 4 Si and 2 Ti; N to 1 Si", 0.0], ["Ti to 4 Si and 2 Ti; N to 1 Si", 0.08], ["Ti to 4 Si and 1 Ti; N to 1 Si", 0.46]], "structure_Å": "Ti1 0.00 0.00 0.81; C2 -2.40 -1.02 2.35; H3 -2.11 -1.97 1.87; H4 -3.49 -1.04 2.53; H5 -1.87 -0.94 3.31; N6 -2.04 0.13 1.50; C7 -2.35 1.39 2.22; H8 -2.06 2.26 1.61; H9 -1.79 1.42 3.16; H10 -3.43 1.45 2.42; Cl11 0.96 0.23 2.83; Si(s) -0.42 -0.43 -1.86; Ti(s) -0.62 2.14 -1.10; Ti(s) 2.11 -0.25 -1.12; Si(s) -2.42 0.09 -0.31; Si(s) 0.40 -2.27 -0.28; Si(s) 1.75 2.12 0.03"}, "run_times": ["a search for a fragment's poses with the learned potential PET-MAD (101 atoms): 929 s on 16 vCPUs (Intel Xeon).", "relaxations with a learned potential, and not DFT (101 atoms): 36 s on one shared H100.", "rev-vdW-DF2 relaxation of a slab, 4 runs (90 to 101 atoms): 52 to 1,053 s each on 16 vCPUs (AMD EPYC, Intel Xeon).", "rev-vdW-DF2 single point on a slab, with a search for lower electronic states, 3 runs (90 to 101 atoms): 31 to 477 s each on 16 vCPUs (AMD EPYC, Intel Xeon).", "r²SCAN+rVV10 single point on a slab, with a search for lower electronic states, 2 runs (90 to 101 atoms): 119 to 144 s each on 16 vCPUs (AMD EPYC).", "optB88-vdW single point on a slab, with a search for lower electronic states, 2 runs (90 to 101 atoms): 33 to 125 s each on 16 vCPUs (AMD EPYC, Intel Xeon).", "RPBE single point on a slab, with a search for lower electronic states, 2 runs (90 to 101 atoms): 44 to 70 s each on 16 vCPUs (AMD EPYC).", "rev-vdW-DF2 force constants of an adsorbate by finite differences in the DFT code, 2 runs (101 atoms): 787 to 808 s each on 16 vCPUs (AMD EPYC, Intel Xeon)."]}